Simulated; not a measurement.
{"formula": "PrRu4As12", "space_group": "Im-3", "property": "Bader charges", "method": {"name": "r²SCAN, with Bader's analysis of the density", "program": "our DFT code", "known_error": "In our tests on ten compounds of lanthanides with 4f in the core, our DFT code's charge on the lanthanide was 0.03 to 0.08 e higher than VASP's, and no other element's differed by more."}, "notes": ["A Bader charge is not an oxidation state: in a salt it's usually smaller, and in an alloy it also counts how the atoms share the space.", "Our own script averages the atoms' charges, and gives any maximum of the density on a bond between two like atoms of a non-metal or metalloid to those atoms.", "Electrons between the atoms, as in an electride, count as an atom's unless the density has a maximum there.", "The remaining notes are on the crystal's structure and ground state.", "Pr is calculated as trivalent, with its 4f electrons held in the core, so their moment and levels are left out. Its PAW file is pslibrary's, regenerated with an added f projector that was set by agreement with VASP."], "values": {"mean_charges_e": {"Pr": 1.73, "Ru": -0.07, "As": -0.12}, "mean_basin_volumes_Å3": {"Pr": 20.0, "Ru": 16.5, "As": 18.8}}, "structure": {"cell": {"a": 8.541}, "sites": [["Pr", "2a", 0, 0, 0], ["Ru", "8c", 0.25, 0.25, 0.25], ["As", "24g", 0, 0.1496, 0.3499]], "relaxed_in": "r²SCAN", "starting_structure": "a calculated one from the Materials Project"}, "ground_state": {"method": "r²SCAN", "program": "our DFT code", "energy_above_hull_meV_per_atom": 1, "magnetic_order_without_4f_moments": "none"}, "run_times": {"this_property": ["Our DFT code, r²SCAN single point with Bader charges (17 atoms, 256 k-points): 39 s on 4 vCPUs (AMD EPYC)."]}}